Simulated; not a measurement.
{"series": "Core levels after adsorption of trimethylsilyl compounds, Me3SiX, on bare β-Ga₂O₃(010)", "what_changes": "the group X", "about": "These values are gathered from the members' own records, and the series may have further members that aren't given here. A pair of members is compared in the methods that have both. The methods disagree on it if two put it in opposite orders, each by more than any stated margin, and it's otherwise too close to tell if one is within that margin. Signs are counted likewise. A percentage is null where the mean size is within the margin. Agreement between methods doesn't show that they're right.", "quantities": [{"quantity": "Si 2p3/2 binding energy from the clean face's vacuum level, in eV", "methods_and_checks": ["Plane-wave PAW DFT in VASP 6.6.1, as the difference of total energies with and without a core hole, corrected on a surface for the hole's periodic images. Each functional takes the same structure, which r²SCAN+rVV10 in our DFT code relaxed, mostly from a learned potential's proposal. Each element's binding energies are tied to one measured line, so the functionals' agreement on their size shows little, and it's their changes between members that test them. The runs have a frozen core, and on our test molecules r²SCAN's 2p shifts of Al, Si, P and S were on average 6 to 7% larger than all-electron PySCF's, by up to 0.6 eV, and some metals' were off by as large a share or more. A small shift whose initial- and final-state parts nearly cancel can be off by a larger one. A member with unlike atoms of an element gives the sort that its note names. Unless the quantity names an element, that atom can be of another element from one member to the next, as the one that binds comes first. Outside metals each face has its own zero, its vacuum level, so a change of binding energy between faces includes that of their potentials, and spectra wouldn't show it as it stands. Members can differ in their site and coverage, and their own records have the known errors."], "members": [{"member": "SiMe3Cl", "note": "2p3/2 of Si in SiMe3Cl, bonded to 3 C and Cl; its sort is unchecked against measurements", "r²SCAN": 107.68, "HSE06": 107.74, "PBEsol": 107.59}, {"member": "SiMe3(NMe2)", "note": "2p3/2 of Si in SiMe3(NMe2), bonded to 3 C and N; its sort is unchecked against measurements", "r²SCAN": 106.92, "HSE06": 106.96, "PBEsol": 106.88}], "agreement": {"margin": 0.1, "all methods": {"on_each_member's_sign": {"agree": 2, "disagree": 0}, "on_each_pair's_order": {"agree": 1, "disagree": 0}}, "HSE06 against r²SCAN": {"on_each_member's_sign": {"agree": 2, "disagree": 0}, "on_each_pair's_order": {"agree": 1, "disagree": 0}, "mean_difference": 0.05, "mean_absolute_difference_as_percent_of_the_mean_size": 0.0, "mean_absolute_difference_in_changes_between_members_as_percent_of_their_mean_size": 2.6}, "PBEsol against r²SCAN": {"on_each_member's_sign": {"agree": 2, "disagree": 0}, "on_each_pair's_order": {"agree": 1, "disagree": 0}, "mean_difference": -0.065, "mean_absolute_difference_as_percent_of_the_mean_size": 0.1, "mean_absolute_difference_in_changes_between_members_as_percent_of_their_mean_size": 6.6}}}, {"quantity": "shift of the named atom's line from the free molecule's, in eV", "methods_and_checks": ["Plane-wave PAW DFT in VASP 6.6.1, as the difference of total energies with and without a core hole, corrected on a surface for the hole's periodic images. Each functional takes the same structure, which r²SCAN+rVV10 in our DFT code relaxed, mostly from a learned potential's proposal. Each element's binding energies are tied to one measured line, so the functionals' agreement on their size shows little, and it's their changes between members that test them. The runs have a frozen core, and on our test molecules r²SCAN's 2p shifts of Al, Si, P and S were on average 6 to 7% larger than all-electron PySCF's, by up to 0.6 eV, and some metals' were off by as large a share or more. A small shift whose initial- and final-state parts nearly cancel can be off by a larger one. A member with unlike atoms of an element gives the sort that its note names. Unless the quantity names an element, that atom can be of another element from one member to the next, as the one that binds comes first. Outside metals each face has its own zero, its vacuum level, so a change of binding energy between faces includes that of their potentials, and spectra wouldn't show it as it stands. Members can differ in their site and coverage, and their own records have the known errors."], "members": [{"member": "SiMe3Cl", "note": "2p3/2 of Si in SiMe3Cl, bonded to 3 C and Cl; counted from free SiMe3Cl's Si bonded to 3 C and Cl; its sort is unchecked against measurements", "r²SCAN": 0.76, "HSE06": 0.79, "PBEsol": 0.7}, {"member": "SiMe3(NMe2)", "note": "2p3/2 of Si in SiMe3(NMe2), bonded to 3 C and N; counted from free SiMe3(NMe2)'s Si bonded to N and 3 C; its sort is unchecked against measurements", "r²SCAN": 1.07, "HSE06": 1.08, "PBEsol": 1.02}], "agreement": {"margin": 0.1, "all methods": {"on_each_member's_sign": {"agree": 2, "disagree": 0}, "on_each_pair's_order": {"agree": 1, "disagree": 0}}, "HSE06 against r²SCAN": {"on_each_member's_sign": {"agree": 2, "disagree": 0}, "on_each_pair's_order": {"agree": 1, "disagree": 0}, "mean_difference": 0.02, "mean_absolute_difference_as_percent_of_the_mean_size": 2.2, "mean_absolute_difference_in_changes_between_members_as_percent_of_their_mean_size": 6.5}, "PBEsol against r²SCAN": {"on_each_member's_sign": {"agree": 2, "disagree": 0}, "on_each_pair's_order": {"agree": 1, "disagree": 0}, "mean_difference": -0.055, "mean_absolute_difference_as_percent_of_the_mean_size": 6.0, "mean_absolute_difference_in_changes_between_members_as_percent_of_their_mean_size": 3.2}}}, {"quantity": "C 1s binding energy from the clean face's vacuum level, in eV", "methods_and_checks": ["Plane-wave PAW DFT in VASP 6.6.1, as the difference of total energies with and without a core hole, corrected on a surface for the hole's periodic images. Each functional takes the same structure, which r²SCAN+rVV10 in our DFT code relaxed, mostly from a learned potential's proposal. Each element's binding energies are tied to one measured line, so the functionals' agreement on their size shows little, and it's their changes between members that test them. The runs have a frozen core, and on our test molecules r²SCAN's 2p shifts of Al, Si, P and S were on average 6 to 7% larger than all-electron PySCF's, by up to 0.6 eV, and some metals' were off by as large a share or more. A small shift whose initial- and final-state parts nearly cancel can be off by a larger one. A member with unlike atoms of an element gives the sort that its note names. Unless the quantity names an element, that atom can be of another element from one member to the next, as the one that binds comes first. Outside metals each face has its own zero, its vacuum level, so a change of binding energy between faces includes that of their potentials, and spectra wouldn't show it as it stands. Members can differ in their site and coverage, and their own records have the known errors."], "members": [{"member": "SiMe3Cl", "note": "1s of C in SiMe3Cl, bonded to 3 H and Si; its sort is unchecked against measurements", "r²SCAN": 290.83, "HSE06": 290.87, "PBEsol": 290.83}, {"member": "SiMe3(NMe2)", "note": "1s of C in SiMe3(NMe2), bonded to 3 H and N; its sort is unchecked against measurements", "r²SCAN": 291.61, "HSE06": 291.65, "PBEsol": 291.54}], "agreement": {"margin": 0.1, "all methods": {"on_each_member's_sign": {"agree": 2, "disagree": 0}, "on_each_pair's_order": {"agree": 1, "disagree": 0}}, "HSE06 against r²SCAN": {"on_each_member's_sign": {"agree": 2, "disagree": 0}, "on_each_pair's_order": {"agree": 1, "disagree": 0}, "mean_difference": 0.04, "mean_absolute_difference_as_percent_of_the_mean_size": 0.0, "mean_absolute_difference_in_changes_between_members_as_percent_of_their_mean_size": 0.0}, "PBEsol against r²SCAN": {"on_each_member's_sign": {"agree": 2, "disagree": 0}, "on_each_pair's_order": {"agree": 1, "disagree": 0}, "mean_difference": -0.035, "mean_absolute_difference_as_percent_of_the_mean_size": 0.0, "mean_absolute_difference_in_changes_between_members_as_percent_of_their_mean_size": 9.0}}}, {"quantity": "shift from the substrate's own line, of a surface atom that the species has changed, in eV", "methods_and_checks": ["Plane-wave PAW DFT in VASP 6.6.1, as the difference of total energies with and without a core hole, corrected on a surface for the hole's periodic images. Each functional takes the same structure, which r²SCAN+rVV10 in our DFT code relaxed, mostly from a learned potential's proposal. Each element's binding energies are tied to one measured line, so the functionals' agreement on their size shows little, and it's their changes between members that test them. The runs have a frozen core, and on our test molecules r²SCAN's 2p shifts of Al, Si, P and S were on average 6 to 7% larger than all-electron PySCF's, by up to 0.6 eV, and some metals' were off by as large a share or more. A small shift whose initial- and final-state parts nearly cancel can be off by a larger one. A member with unlike atoms of an element gives the sort that its note names. Unless the quantity names an element, that atom can be of another element from one member to the next, as the one that binds comes first. Outside metals each face has its own zero, its vacuum level, so a change of binding energy between faces includes that of their potentials, and spectra wouldn't show it as it stands. Members can differ in their site and coverage, and their own records have the known errors."], "members": [{"member": "SiMe3Cl", "note": "2p3/2 of surface Ga bonded to 3 O, and to Cl of the species; its sort is unchecked against measurements", "r²SCAN": 0.24, "HSE06": 0.23, "PBEsol": 0.25}, {"member": "SiMe3(NMe2)", "note": "2p3/2 of surface Ga bonded to 3 O, and to N of the species; its sort is unchecked against measurements", "r²SCAN": -0.17, "HSE06": -0.19, "PBEsol": -0.13}], "agreement": {"margin": 0.1, "all methods": {"on_each_member's_sign": {"agree": 2, "disagree": 0}, "on_each_pair's_order": {"agree": 1, "disagree": 0}}, "HSE06 against r²SCAN": {"on_each_member's_sign": {"agree": 2, "disagree": 0}, "on_each_pair's_order": {"agree": 1, "disagree": 0}, "mean_difference": -0.015, "mean_absolute_difference_as_percent_of_the_mean_size": 7.3, "mean_absolute_difference_in_changes_between_members_as_percent_of_their_mean_size": 2.4}, "PBEsol against r²SCAN": {"on_each_member's_sign": {"agree": 2, "disagree": 0}, "on_each_pair's_order": {"agree": 1, "disagree": 0}, "mean_difference": 0.025, "mean_absolute_difference_as_percent_of_the_mean_size": 12.2, "mean_absolute_difference_in_changes_between_members_as_percent_of_their_mean_size": 7.3}}}]}